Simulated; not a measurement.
{"material": "amorphous Ge₂₁Se₄₆S₃₃", "family": "selector and phase-change alloys", "design": {"base": "Se", "second": "Ge", "second_percent": 21, "third": "S", "third_percent": 33, "fourth": null, "fourth_percent": 0}, "nominal_atomic_percent": {"Ge": 21.0, "S": 33.0, "Se": 46.0}, "method": "One cell of this glass, which learned potentials quenched from the melt and DFT then relaxed. One cell's values scatter about the glass's. The melts were cooled under a load, which was chosen to bring six trial glasses near their measured densities. So fast a quench leaves more disorder than a real glass has, and the composition may really crystallise or unmix. VASP then calculated the cells in r²SCAN+rVV10 at one k-point, without spin. A cell counts as relaxed if no force is over 0.15 eV/Å. A learned potential proposes how the ions follow a strain or a field, and directions in which it slides are pinned. That can leave one cell's modulus a fifth too high. The moduli are Voigt's averages, an upper bound. Neighbours are counted within 0.4 Å of the sum of their covalent radii but not across four-membered rings, and their means are over the atoms. The mean bond length averages each kind of bond's median. The formation energy is from the elements' crystals and molecules, whose runs had their own cutoff and k-meshes, with no correction. The electrons' responses are plain r²SCAN's. The spectrum is of independent electrons on a finer mesh, with the empty bands raised by HSE06's shift. Tauc's line is fitted where α is 100,000 to 400,000 per cm. The index is at 1550 nm, from that spectrum alone. The index leaves out the defects' absorption, below the Tauc gap or under 0.25 eV in r²SCAN. A nearly gapless cell's index can be a fifth from the others'.", "check_against_measurements": {"summary": "Against measurements on chalcogenide films and glasses, this method's mean error, and its root-mean-square error in a change, were: density 3% low and 4% (32 cases, and 1 with no value); Young's modulus 14% low and 20% (32 cases); index 7% high and 11% (18 cases); dielectric constant κ 4% high and 24% (8 cases, and 2 with no value); Tauc gap 22% low and 29% (27 cases). Over amorphous materials of all sorts, they were 1% high and 2% for 50 bond lengths, and 1% high and 13% for 53 coordination numbers. Between like materials the Tauc gap did no better than predicting no change. There were too few cases to judge dielectric constant κ. No formation energy or thermal conductivity was compared.", "properties": {"density": {"bar": "met", "least_change_taken_as_resolved": "10%"}, "Young's modulus": {"bar": "missed, with an error in a change of 20%, against a bar of 13% and 44% for predicting no change", "least_change_taken_as_resolved": "22%"}, "refractive index": {"bar": "missed, with an error in a change of 11%, against a bar of 3.5% and 22% for predicting no change", "least_change_taken_as_resolved": "13%"}, "mean bond length": {"bar": "missed, with an error in a change of 2.7% among films, against a bar of 2% and 22% for predicting no change", "least_change_taken_as_resolved": "4%"}, "mean coordination number": {"bar": "missed, with an error in a change of 13% (15% among films), against a bar of 10% and 69% for predicting no change", "least_change_taken_as_resolved": "17%"}}, "failed": {"Tauc gap, between like materials": "an error in a change of 29%, against a bar of 9% and 24% for predicting no change"}}, "atoms_in_the_cell": {"Ge": 21, "S": 33, "Se": 46}, "density_g_per_cm3": 3.348, "youngs_modulus_gpa": 10.166, "mean_coordination": 2.42, "mean_bond_length_angstrom": 2.295, "formation_energy_ev_per_atom": -0.118, "static_dielectric_constant": 6.024, "refractive_index": 2.204, "tauc_gap_ev": 1.961, "bulk_modulus_gpa": 7.732, "shear_modulus_gpa": 3.969, "electronic_dielectric_constant": 4.846, "hse06_gap_between_levels_at_gamma_ev": 2.116, "failures": [], "structure_from_the_learned_potential": {"cubic_cell_side_angstrom": 14.563, "positions_angstrom": {"Ge": [[8.553, 0.933, 1.062], [9.61, 8.342, 3.399], [5.23, 4.091, 10.842], [11.754, 13.422, 6.141], [11.493, 2.03, 13.967], [13.227, 4.611, 12.397], [3.603, 4.212, 3.918], [3.529, 0.9, 4.591], [11.74, 9.297, 9.399], [12.528, 1.832, 7.185], [3.575, 10.321, 12.574], [0.102, 8.985, 3.093], [0.217, 3.371, 9.503], [10.964, 1.564, 3.923], [5.895, 13.688, 2.494], [7.817, 12.318, 0.143], [1.871, 13.016, 12.631], [3.194, 7.574, 4.139], [14.324, 11.176, 5.671], [10.588, 11.123, 11.308], [0.115, 1.485, 12.336]], "S": [[12.655, 2.536, 2.835], [8.81, 11.937, 10.208], [12.519, 0.804, 12.377], [3.627, 11.108, 10.457], [12.154, 11.243, 6.212], [13.178, 6.61, 7.841], [12.769, 3.886, 10.342], [4.346, 6.048, 2.926], [0.787, 1.326, 10.202], [10.867, 2.637, 5.872], [12.055, 11.499, 9.663], [7.007, 13.358, 12.876], [4.787, 8.545, 5.416], [6.206, 11.678, 1.549], [13.283, 7.54, 13.839], [7.991, 7.379, 0.442], [2.767, 12.993, 10.536], [14.536, 8.999, 5.312], [6.586, 2.43, 10.237], [4.392, 7.447, 14.18], [3.438, 12.099, 13.904], [1.598, 0.41, 13.608], [9.3, 1.649, 13.661], [11.461, 7.804, 4.538], [3.681, 4.096, 9.201], [10.808, 8.907, 11.404], [1.977, 3.357, 2.657], [9.42, 10.554, 3.409], [9.285, 13.459, 1.402], [13.657, 6.76, 12.006], [14.42, 12.069, 12.755], [13.603, 0.047, 6.429], [7.979, 7.326, 4.539]], "Se": [[8.77, 10.944, 5.505], [5.226, 2.515, 4.212], [8.356, 5.249, 12.09], [0.524, 3.552, 13.357], [6.982, 11.734, 11.393], [3.854, 9.243, 7.263], [4.361, 3.897, 13.039], [3.258, 5.988, 12.97], [9.283, 10.527, 14.215], [1.838, 5.106, 9.881], [13.915, 8.475, 8.841], [1.638, 8.984, 12.935], [11.046, 5.644, 4.998], [12.784, 1.106, 1.173], [10.207, 8.323, 7.865], [5.466, 8.929, 12.91], [3.21, 11.506, 6.806], [3.055, 4.76, 6.122], [0.272, 6.534, 0.595], [6.607, 6.035, 10.748], [10.075, 14.141, 7.679], [1.598, 6.497, 5.548], [11.39, 4.401, 13.822], [13.514, 6.986, 2.466], [6.204, 0.865, 0.866], [7.663, 5.328, 14.35], [10.078, 7.511, 1.218], [8.892, 2.28, 2.983], [1.345, 1.79, 4.088], [1.025, 11.734, 7.582], [8.857, 5.373, 4.049], [6.636, 11.882, 5.357], [14.339, 3.342, 7.187], [5.202, 0.677, 10.081], [2.385, 9.104, 2.515], [11.053, 13.771, 3.924], [0.273, 12.364, 3.67], [11.32, 1.021, 9.069], [10.975, 12.004, 13.45], [3.629, 13.597, 3.098], [11.174, 6.348, 8.716], [3.198, 0.412, 6.91], [0.22, 10.246, 11.558], [13.582, 10.944, 2.288], [5.326, 14.48, 7.897], [7.117, 14.041, 4.534]]}}, "structure_relaxed_by_dft": {"cubic_cell_side_angstrom": 14.555, "positions_angstrom": {"Ge": [[8.558, 0.895, 1.04], [9.63, 8.315, 3.383], [5.199, 4.042, 10.882], [11.763, 13.389, 6.093], [11.47, 2.049, 13.928], [13.178, 4.637, 12.371], [3.576, 4.223, 3.888], [3.516, 0.93, 4.554], [11.785, 9.383, 9.336], [12.509, 1.806, 7.191], [3.591, 10.31, 12.618], [0.127, 8.961, 3.087], [0.189, 3.344, 9.527], [10.961, 1.568, 3.922], [5.875, 13.668, 2.461], [7.754, 12.296, 0.089], [1.847, 13.005, 12.684], [3.244, 7.602, 4.184], [14.311, 11.148, 5.673], [10.686, 11.157, 11.343], [0.113, 1.487, 12.348]], "S": [[12.618, 2.576, 2.801], [8.95, 12.087, 10.259], [12.514, 0.784, 12.367], [3.688, 11.121, 10.52], [12.124, 11.2, 6.191], [13.157, 6.577, 7.882], [12.713, 3.83, 10.34], [4.346, 6.069, 2.913], [0.802, 1.303, 10.215], [10.858, 2.632, 5.883], [12.166, 11.572, 9.682], [6.895, 13.332, 12.815], [4.848, 8.593, 5.453], [6.158, 11.645, 1.532], [13.31, 7.526, 13.821], [7.981, 7.451, 0.478], [2.715, 12.953, 10.584], [14.527, 8.962, 5.318], [6.566, 2.36, 10.299], [4.385, 7.49, 14.212], [3.362, 12.052, 13.998], [1.604, 0.435, 13.633], [9.284, 1.624, 13.617], [11.503, 7.808, 4.517], [3.639, 3.991, 9.239], [10.878, 8.931, 11.349], [1.962, 3.34, 2.602], [9.455, 10.544, 3.363], [9.221, 13.387, 1.404], [13.659, 6.78, 11.969], [14.383, 12.054, 12.769], [13.608, 0.03, 6.405], [8.006, 7.269, 4.521]], "Se": [[8.779, 10.94, 5.443], [5.223, 2.536, 4.221], [8.257, 5.201, 12.185], [0.476, 3.573, 13.355], [7.039, 11.756, 11.302], [3.85, 9.27, 7.269], [4.303, 3.907, 13.072], [3.288, 6.054, 12.943], [9.224, 10.501, 14.135], [1.824, 5.075, 9.877], [13.925, 8.482, 8.777], [1.649, 8.975, 12.963], [11.096, 5.658, 5.033], [12.725, 1.123, 1.161], [10.222, 8.375, 7.836], [5.519, 8.967, 12.973], [3.213, 11.533, 6.849], [3.021, 4.728, 6.104], [0.353, 6.554, 0.558], [6.546, 6.007, 10.784], [10.035, 14.151, 7.548], [1.628, 6.555, 5.593], [11.339, 4.427, 13.806], [13.571, 6.948, 2.43], [6.2, 0.851, 0.826], [7.539, 5.403, 14.417], [10.094, 7.485, 1.207], [8.884, 2.242, 2.957], [1.321, 1.82, 4.07], [1.018, 11.74, 7.59], [8.947, 5.348, 4.029], [6.614, 11.795, 5.259], [14.339, 3.309, 7.206], [5.198, 0.614, 10.062], [2.422, 9.12, 2.55], [11.085, 13.766, 3.87], [0.269, 12.34, 3.681], [11.296, 0.909, 9.043], [11.018, 11.931, 13.54], [3.589, 13.66, 3.009], [11.146, 6.412, 8.753], [3.161, 0.451, 6.87], [0.267, 10.262, 11.554], [13.597, 10.912, 2.275], [5.278, 14.44, 7.875], [7.047, 14.0, 4.537]]}}, "run_times": ["melt and quench on a learned NEP in LAMMPS, and an anneal on PET-MAD-S 1.6, 6 runs (100 atoms): 739 to 823 s each on 4 vCPUs (Intel Xeon).", "r²SCAN+rVV10 relaxation in VASP, 6 runs (100 atoms): 547 to 1,939 s each on 16 vCPUs (AMD EPYC).", "r²SCAN response to a field in VASP, 4 runs (100 atoms): 1,696 to 2,679 s each on 16 vCPUs (AMD EPYC).", "r²SCAN+rVV10 force constants in VASP, 4 runs (100 atoms): 680 to 751 s each on 16 vCPUs (AMD EPYC).", "r²SCAN+rVV10 elastic constants in VASP, 6 runs (100 atoms): 1,121 to 1,909 s each on 16 vCPUs (AMD EPYC, Intel Xeon).", "HSE06 levels in VASP, 4 runs (100 atoms): 181 to 259 s each on 16 vCPUs (AMD EPYC, Intel Xeon).", "r²SCAN optical spectrum in VASP, 4 runs (100 atoms): 698 to 870 s each on 16 vCPUs (AMD EPYC)."]}